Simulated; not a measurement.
{"formula": "LiYGe2O6", "space_group": "C2/c", "property": "effective masses", "method": {"name": "r²SCAN without spin–orbit coupling or phonons, as the bare bands' conductivity masses, averaged over each edge's carriers at 300 K", "program": "The DFT code and BoltzTraP2 26.3.1", "known_error": "We have no test on bands as narrow as its holes', whose masses depend strongly on the functional, and whose real carriers often hop as small polarons, while in our tests the electrons' masses of 12 semiconductors were 8% off HSE06's."}, "notes": ["A carrier's mass is the harmonic mean over directions.", "The distance to the next band is the least at one k-point, among the states within 0.1 eV of the edge.", "Coordinates of k are in the reciprocal axes of the conventional cell.", "The remaining notes are on the crystal's structure and ground state.", "The gap in r²SCAN is typically 20 to 30% too narrow, by our tests."], "structure": {"cell": {"a": 10.124, "b": 9.638, "c": 5.657, "beta": 110.3}, "sites": [["Li", "4e", 0, 0.2271, 0.25], ["Y", "4e", 0, 0.8862, 0.25], ["Ge", "8f", 0.1936, 0.4164, 0.7091], ["O", "8f", 0.1193, 0.2577, 0.6025], ["O", "8f", 0.1209, 0.0787, 0.1643], ["O", "8f", 0.1388, 0.4584, 0.9671]], "relaxed_in": "r²SCAN", "starting_structure": "a calculated one from the Alexandria database"}, "values": {"electron_mass_mₑ": 0.48, "electron_masses_by_direction_mₑ": {"along c": 0.43, "normal to the bc plane": 0.5, "along b": 0.52}, "electron_density_of_states_mass_mₑ": 0.47, "effective_density_of_conduction_states_at_300_K_per_cm3": 8.1e+18, "conduction_bottom_at": "Γ", "distance_to_the_next_conduction_band_eV": 1.62, "hole_mass_mₑ": 4.1, "hole_masses_by_direction_mₑ": {"at 18° from [10−1]": 2.5, "along b": 4.0, "at 15° from [101]": 12}, "hole_density_of_states_mass_mₑ": 4.7, "effective_density_of_valence_states_at_300_K_per_cm3": 2.5e+20, "valence_top_at": "zone-boundary point k = (0, 1, 0)", "distance_to_the_next_valence_band_eV": 0.07}, "ground_state": {"method": "r²SCAN", "program": "dft", "energy_above_hull_meV_per_atom": 43, "magnetic_order": "none"}, "run_times": {"this_property": ["r²SCAN single point with band energies, 5 runs (20 atoms, 36 k-points): from 5 s (bands at 66 k-points) to 31 s (bands at 296 k-points) on 16 vCPUs, summing to 71 s.", "BoltzTraP2, band interpolation and Boltzmann transport (20 atoms, 7 bands, 515 irreducible k-points): 7 s on 4 vCPUs (AMD EPYC).", "Together these used 19 vCPU-minutes."]}}